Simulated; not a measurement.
{"formula": "Pb2PtO4", "space_group": "Pbam", "property": "band gap under pressure", "method": {"name": "r²SCAN, from cells of slightly less and more volume with the shape and atoms relaxed, at 0 K", "program": "dft", "known_error": "In our tests of r²SCAN on nine mostly stiff crystals without moments, the gap's dE/d ln V was on average 1.0 eV from the measured one and its dE/dP 7 meV per GPa, though a soft crystal's error per GPa can be many times that."}, "notes": ["The slopes leave out spin–orbit coupling, which can change them."], "caution": "Some of these results are doubtful; see the notes after them.", "structure": {"cell": {"a": 8.065, "b": 9.086, "c": 6.311}, "sites": [["Pb", "4g", 0.114, 0.3277, 0], ["Pb", "4h", 0.1419, 0.6542, 0.5], ["Pt", "4e", 0, 0, 0.2508], ["O", "4g", 0.1058, 0.8948, 0], ["O", "4h", 0.124, 0.91, 0.5], ["O", "8i", 0.1675, 0.1649, 0.2498]], "relaxed_in": "r²SCAN", "starting_structure": "a measured one from the Crystallography Open Database"}, "values": {"gap_slope_with_pressure_meV_per_GPa": null, "gap_slope_with_log_volume_eV": null, "least_direct_gap_slope_with_log_volume_eV": null, "hydrostatic_bulk_modulus_GPa": 37.0}, "ground_state": {"method": "r²SCAN", "program": "dft", "energy_above_hull_meV_per_atom": 5, "band_gap_eV": 0.71, "band_gap_with_spin_orbit_eV": 0.7, "magnetic_order": "none"}, "notes_on_the_results": {"notes": ["With 2% less and more volume (steps of 0.02 in ln V), and the shape and atoms relaxed, the pressure changes by +0.72 and −0.76 GPa, which is a bulk modulus of 37.0 GPa. Each 1% of volume changes a by 1.66%, b by −0.67% and c by 0.01%.", "The r²SCAN gap changes by −29 meV when squeezed and by +42 meV when stretched. Those make no single slope. The squeezed side alone gives a dE/d ln V of 1.47 eV and the stretched side 2.09, and neither counts as a result.", "The least direct gap changes by −133 meV when squeezed and by +50 meV when stretched. Those make no single slope. The squeezed side alone gives a dE/d ln V of 6.63 eV and the stretched side 2.49, and neither counts as a result.", "The remaining notes are on the crystal's structure and ground state.", "The ground state's band edges weren't searched for again with spin–orbit coupling, so its gap with that may be too wide.", "In our tests on compounds of Rh, Ir, Pd, Pt or Au with oxygen or a halogen, so narrow a gap in r²SCAN was typically 45 to 65% narrower than HSE06's, which may itself be too wide."]}, "run_times": {"this_property": ["r²SCAN relaxation in a fixed cell, 8 runs (28 atoms, 80 k-points): from 17 s (1 step) to 73 s (5 steps) on 16 vCPUs, summing to 5.7 min.", "r²SCAN single point with band energies, 3 runs (28 atoms, 54 k-points, bands at 47 k-points): 15 to 30 s each on 16 vCPUs, summing to 75 s.", "Together these used 1.8 vCPU-hours."]}}